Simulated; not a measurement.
{"pair": "Ca–Sc", "atomic_numbers": [20, 21], "series": ["Short-range repulsion between Ca and another atom", "Short-range repulsion between Sc and another atom"], "about": "The energy of two neutral atoms as they're pushed together, over that of the separate atoms in the same method. It sets how an ion scatters and slows in plasma etching, sputtering and implantation. Each value is that of the lowest electronic state found with the nuclei at rest. A real collision can be too fast to stay in that state, and can eject electrons, and in a solid the neighbours change the last few eV.", "method": "All-electron calculations in PySCF, spin-unrestricted, with scalar relativity (spin-free X2C), Gaussian nuclei, density fitting and no spin–orbit coupling. The basis is Dyall's uncontracted all-electron triple-zeta one, to which we added even-tempered diffuse functions, and d and f functions in its gaps. It has no counterpoise correction. Of the functionals, r²SCAN is the main one, and only ωB97M-V has a term for dispersion.", "search": "At each distance r²SCAN searched the spins and the numbers of filled σ, π, δ and φ orbitals, in the like double-zeta basis, with real orbitals and the symmetry C2v. It moved one electron at a time, tried the neighbouring distances' configurations and orbitals, and tried opposite spins on the two atoms. The other methods ranked up to twelve of its configurations within 2 eV of its lowest, in that basis. Its own lowest few and each of theirs were then run in the triple-zeta basis, where each method gives its lowest. They all start from r²SCAN's orbitals, so they can miss a state that it puts higher or lacks, as where Hartree–Fock would part the two spins further, or slide into another of the same symmetry. No solution's stability was tested, so one may be a saddle point, and too high. For each free atom, up to eight within 2 eV were run in every method. A d-block atom was also run from every high-spin filling of its s and d orbitals, and of their hybrids. Under about 100 eV, Hartree–Fock then made a like search of its own for the pair, and gives the lower of its two results. MP2 and CCSD(T) weren't run on that search's states.", "correlated_methods": "CCSD(T) is unrestricted MP2 in the triple-zeta basis, plus the difference between CCSD(T) and MP2 in the double-zeta one, without its highest empty orbitals. For the pair it's the lowest over the configurations that are lowest in r²SCAN, ωB97M-V or MP2. A run with an amplitude over 0.6 has broken down, and isn't counted, for the pair or for an atom. CCSD(T) also needs the same Hartree–Fock determinant in both bases. So under 100 eV it isn't given where a jump in the difference between their MP2 correlation energies suggests otherwise, as at about 0.2% of points. MP2 and CCSD(T) correlate the outer 21 of the 41 electrons, and are given only at distances where a gap still lies between those and the rest. In MP2 tests of four heavy pairs that freeze shallow shells, that raised the repulsion by up to 4% at 20 to 110 eV, and by up to 16% at a few eV.", "formulas": "ZBL, Kr–C and Molière aren't calculations of this pair. They're the general screened Coulomb formulas that simulators of sputtering and implantation use, with the last two on Firsov's screening length, as in SDTrimSP's manual (Mutzke et al., report IPP 2019-02).", "numerical_checks": "A sample of 89 pairs was searched again, about twice as widely. Atoms with open d shells are the hardest to search, and there is one such atom in 39 of those pairs, and two in 14. Of the sample's 1845 distances, the second search was over 0.05 eV lower at 5 (at worst by 0.08 eV, for Mg–La at 2.2 Å, or 4% of its energy of 2.11 eV), and the first at 4 (at worst by 0.12 eV, for Br–Zr at 2 Å, or 7.1% of its energy of -1.67 eV). At 24 test geometries of 12 pairs, a much finer grid, exact integrals on the same density, and dropping fewer nearly dependent functions each moved r²SCAN's repulsion by at most 0.004 eV, and at most 0.7%.", "lab_check": "This sort of pair hasn't been checked against measurements, which we have only for pairs of noble gases. Pairs of noble gases missed our check against 26 curves of 14 pairs, which were fitted to the scattering of fast beams between 1954 and 1974, and mostly come from one review (Leonas, Sov. Phys. Usp. 15, 266 (1973)). At the middles of those curves, from 0.4 to 78 eV, r²SCAN's closest approach is off by a mean 5.4% (the mark was 5%, the signed mean is +3.7% and the worst 13%), CCSD(T)'s by 5.4% and the ZBL formula's by 9.7%. In its changes between pairs, of a mean 0.61 Å, r²SCAN is off by 21% (the mark was a third), with the right sign in 219 of the 222 over 0.1 Å.", "doubts": ["Some of these results are doubtful; see the notes after them."], "free_atoms_in_r²SCAN": {"Ca": {"spin": 0, "highest_filled_level_eV": -3.83}, "Sc": {"spin": 1, "highest_filled_level_eV": -3.69}}, "energies_eV": [{"distance_Å": 0.2, "r²SCAN": 8120.9, "LDA": 8102.8, "PBE0": 8118.1, "ωB97M-V": 8123.5, "Hartree–Fock": 8130.7, "ZBL": 7958.3, "Kr–C": 8135.9, "Molière": 7864.2}, {"distance_Å": 0.25, "r²SCAN": 5183.1, "LDA": 5168.1, "PBE0": 5182.0, "ωB97M-V": 5186.6, "Hartree–Fock": 5195.8, "MP2": 5193.1, "CCSD(T)": 5194.5, "ZBL": 4958.1, "Kr–C": 5139.3, "Molière": 5047.7}, {"distance_Å": 0.3, "r²SCAN": 3411.8, "LDA": 3399.9, "PBE0": 3410.9, "ωB97M-V": 3414.8, "Hartree–Fock": 3420.3, "MP2": 3418.0, "CCSD(T)": 3419.1, "ZBL": 3265.8, "Kr–C": 3433.7, "Molière": 3456.4}, {"distance_Å": 0.35, "r²SCAN": 2337.4, "LDA": 2327.5, "PBE0": 2337.4, "ωB97M-V": 2340.5, "Hartree–Fock": 2346.5, "MP2": 2342.4, "CCSD(T)": 2343.9, "ZBL": 2241.6, "Kr–C": 2386.6, "Molière": 2477.8}, {"distance_Å": 0.4, "r²SCAN": 1651.4, "LDA": 1641.8, "PBE0": 1651.5, "ωB97M-V": 1654.1, "Hartree–Fock": 1662.0, "MP2": 1655.7, "CCSD(T)": 1657.9, "ZBL": 1588.9, "Kr–C": 1708.8, "Molière": 1836.3}, {"distance_Å": 0.45, "r²SCAN": 1198.4, "LDA": 1189.2, "PBE0": 1198.4, "ωB97M-V": 1200.8, "Hartree–Fock": 1208.3, "MP2": 1202.0, "CCSD(T)": 1204.0, "ZBL": 1155.9, "Kr–C": 1252.7, "Molière": 1394.7}, {"distance_Å": 0.5, "r²SCAN": 894.4, "LDA": 886.1, "PBE0": 894.5, "ωB97M-V": 896.8, "Hartree–Fock": 904.8, "MP2": 898.1, "CCSD(T)": 900.0, "ZBL": 859.1, "Kr–C": 936.3, "Molière": 1079.0}, {"distance_Å": 0.6, "r²SCAN": 536.1, "LDA": 530.4, "PBE0": 536.7, "ωB97M-V": 538.5, "Hartree–Fock": 545.2, "MP2": 539.5, "CCSD(T)": 541.1, "ZBL": 499.3, "Kr–C": 548.1, "Molière": 671.7}, {"distance_Å": 0.7, "r²SCAN": 327.5, "LDA": 322.7, "PBE0": 327.9, "ωB97M-V": 329.3, "Hartree–Fock": 335.6, "MP2": 329.9, "CCSD(T)": 331.5, "ZBL": 305.6, "Kr–C": 337.1, "Molière": 433.4}, {"distance_Å": 0.8, "r²SCAN": 197.8, "LDA": 193.7, "PBE0": 198.6, "ωB97M-V": 200.2, "Hartree–Fock": 206.8, "MP2": 199.4, "CCSD(T)": 201.9, "ZBL": 194.3, "Kr–C": 215.4, "Molière": 286.4}, {"distance_Å": 0.9, "r²SCAN": 125.2, "LDA": 121.5, "PBE0": 125.9, "ωB97M-V": 127.1, "Hartree–Fock": 133.9, "MP2": 126.5, "CCSD(T)": 128.7, "ZBL": 127.3, "Kr–C": 141.8, "Molière": 192.5}, {"distance_Å": 1.0, "r²SCAN": 84.53, "LDA": 81.46, "PBE0": 85.27, "ωB97M-V": 86.65, "Hartree–Fock": 92.58, "MP2": 86.16, "CCSD(T)": 87.77, "ZBL": 85.43, "Kr–C": 95.52, "Molière": 131.1}, {"distance_Å": 1.1, "r²SCAN": 57.67, "LDA": 55.11, "PBE0": 58.29, "ωB97M-V": 59.48, "Hartree–Fock": 64.97, "MP2": 59.5, "CCSD(T)": 60.74, "ZBL": 58.47, "Kr–C": 65.55, "Molière": 90.24}, {"distance_Å": 1.2, "r²SCAN": 39.21, "LDA": 36.99, "PBE0": 39.89, "ωB97M-V": 41.04, "Hartree–Fock": 46.26, "MP2": 40.96, "CCSD(T)": 42.2, "ZBL": 40.72, "Kr–C": 45.65, "Molière": 62.63}, {"distance_Å": 1.3, "r²SCAN": 26.73, "LDA": 24.78, "PBE0": 27.45, "ωB97M-V": 28.56, "Hartree–Fock": 33.45, "MP2": 28.4, "CCSD(T)": 29.6, "ZBL": 28.8, "Kr–C": 32.16, "Molière": 43.77}, {"distance_Å": 1.4, "r²SCAN": 18.12, "LDA": 16.41, "PBE0": 18.86, "ωB97M-V": 19.92, "Hartree–Fock": 24.11, "MP2": 19.86, "CCSD(T)": 20.83, "ZBL": 20.65, "Kr–C": 22.87, "Molière": 30.77}, {"distance_Å": 1.5, "r²SCAN": 12.18, "LDA": 10.71, "PBE0": 12.94, "ωB97M-V": 13.93, "Hartree–Fock": 17.5, "MP2": 14.06, "CCSD(T)": 14.76, "ZBL": 15.0, "Kr–C": 16.39, "Molière": 21.75}, {"distance_Å": 1.6, "r²SCAN": 8.139, "LDA": 6.888, "PBE0": 8.911, "ωB97M-V": 9.838, "Hartree–Fock": 12.87, "MP2": 10.11, "CCSD(T)": 10.6, "ZBL": 11.03, "Kr–C": 11.82, "Molière": 15.44}, {"distance_Å": 1.8, "r²SCAN": 3.665, "LDA": 2.773, "PBE0": 4.431, "ωB97M-V": 5.143, "Hartree–Fock": 7.395, "MP2": 5.37, "CCSD(T)": 5.804, "ZBL": 6.16, "Kr–C": 6.236, "Molière": 7.866}, {"distance_Å": 2.0, "r²SCAN": 1.684, "LDA": 0.887, "PBE0": 2.357, "ωB97M-V": 3.043, "Hartree–Fock": 4.557, "MP2": 3.697, "CCSD(T)": 3.621, "ZBL": 3.572, "Kr–C": 3.341, "Molière": 4.059}, {"distance_Å": 2.2, "r²SCAN": 0.686, "LDA": 0.056, "PBE0": 1.359, "ωB97M-V": 2.066, "Hartree–Fock": 2.966, "MP2": 2.902, "CCSD(T)": 2.494, "ZBL": 2.139, "Kr–C": 1.811, "Molière": 2.115}, {"distance_Å": 2.4, "r²SCAN": 0.188, "LDA": -0.36, "PBE0": 0.84, "ωB97M-V": 1.274, "Hartree–Fock": 1.931, "MP2": 2.35, "ZBL": 1.314, "Kr–C": 0.991, "Molière": 1.112}, {"distance_Å": 2.6, "r²SCAN": -0.31, "LDA": -0.627, "PBE0": 0.19, "ωB97M-V": 0.8, "Hartree–Fock": 1.237, "MP2": 0.976, "CCSD(T)": 0.902, "ZBL": 0.825, "Kr–C": 0.546, "Molière": 0.588}, {"distance_Å": 2.8, "r²SCAN": -0.574, "LDA": -0.785, "PBE0": -0.082, "ωB97M-V": 0.555, "Hartree–Fock": 0.782, "MP2": 0.906, "CCSD(T)": 0.716, "ZBL": 0.526, "Kr–C": 0.303, "Molière": 0.313}], "closest_approach": {"about": "The turning point of a head-on collision with that energy in the centre-of-mass frame, by interpolating each method's energies.", "values": [{"energy_eV": 1, "distance_Å": {"r²SCAN": 2.121, "LDA": 1.982, "PBE0": 2.34, "ωB97M-V": 2.5, "Hartree–Fock": 2.694, "MP2": 2.583, "ZBL": 2.516, "Kr–C": 2.397, "Molière": 2.433}, "formulas'_errors_in_%_of_r²SCAN's_distance": {"ZBL": 18.6, "Kr–C": 13.0, "Molière": 14.7}, "of_the_methods_but_Hartree–Fock": {"spread_in_%_of_r²SCAN's_distance": 28.4, "against_ZBL": "they disagree on the sign"}}, {"energy_eV": 3, "distance_Å": {"r²SCAN": 1.852, "LDA": 1.784, "PBE0": 1.921, "ωB97M-V": 2.006, "Hartree–Fock": 2.195, "MP2": 2.17, "CCSD(T)": 2.09, "ZBL": 2.067, "Kr–C": 2.035, "Molière": 2.092}, "formulas'_errors_in_%_of_r²SCAN's_distance": {"ZBL": 11.6, "Kr–C": 9.9, "Molière": 13.0}, "of_the_methods_but_Hartree–Fock": {"spread_in_%_of_r²SCAN's_distance": 20.9, "against_ZBL": "they disagree on the sign"}}, {"energy_eV": 10, "distance_Å": {"r²SCAN": 1.549, "LDA": 1.516, "PBE0": 1.569, "ωB97M-V": 1.595, "Hartree–Fock": 1.688, "MP2": 1.603, "CCSD(T)": 1.618, "ZBL": 1.633, "Kr–C": 1.652, "Molière": 1.728}, "formulas'_errors_in_%_of_r²SCAN's_distance": {"ZBL": 5.4, "Kr–C": 6.6, "Molière": 11.6}, "of_the_methods_but_Hartree–Fock": {"spread_in_%_of_r²SCAN's_distance": 6.6, "against_ZBL": "all stop the atoms closer together"}}, {"energy_eV": 30, "distance_Å": {"r²SCAN": 1.27, "LDA": 1.252, "PBE0": 1.276, "ωB97M-V": 1.286, "Hartree–Fock": 1.333, "MP2": 1.285, "CCSD(T)": 1.296, "ZBL": 1.288, "Kr–C": 1.32, "Molière": 1.407}, "formulas'_errors_in_%_of_r²SCAN's_distance": {"ZBL": 1.4, "Kr–C": 4.0, "Molière": 10.8}, "of_the_methods_but_Hartree–Fock": {"spread_in_%_of_r²SCAN's_distance": 3.4, "against_ZBL": "they disagree on the sign"}}, {"energy_eV": 100, "distance_Å": {"r²SCAN": 0.956, "LDA": 0.948, "PBE0": 0.958, "ωB97M-V": 0.962, "Hartree–Fock": 0.979, "MP2": 0.96, "CCSD(T)": 0.965, "ZBL": 0.96, "Kr–C": 0.988, "Molière": 1.072}, "formulas'_errors_in_%_of_r²SCAN's_distance": {"ZBL": 0.4, "Kr–C": 3.3, "Molière": 12.1}, "of_the_methods_but_Hartree–Fock": {"spread_in_%_of_r²SCAN's_distance": 1.8, "against_ZBL": "they disagree on the sign"}}, {"energy_eV": 300, "distance_Å": {"r²SCAN": 0.717, "LDA": 0.714, "PBE0": 0.718, "ωB97M-V": 0.719, "Hartree–Fock": 0.723, "MP2": 0.719, "CCSD(T)": 0.72, "ZBL": 0.704, "Kr–C": 0.725, "Molière": 0.789}, "formulas'_errors_in_%_of_r²SCAN's_distance": {"ZBL": -1.9, "Kr–C": 1.1, "Molière": 9.9}, "of_the_methods_but_Hartree–Fock": {"spread_in_%_of_r²SCAN's_distance": 0.8, "against_ZBL": "all stop the atoms farther apart"}}, {"energy_eV": 1000, "distance_Å": {"r²SCAN": 0.4804, "LDA": 0.4789, "PBE0": 0.4804, "ωB97M-V": 0.4808, "Hartree–Fock": 0.4822, "MP2": 0.481, "CCSD(T)": 0.4814, "ZBL": 0.474, "Kr–C": 0.4884, "Molière": 0.515}, "formulas'_errors_in_%_of_r²SCAN's_distance": {"ZBL": -1.3, "Kr–C": 1.7, "Molière": 7.3}, "of_the_methods_but_Hartree–Fock": {"spread_in_%_of_r²SCAN's_distance": 0.5, "against_ZBL": "all stop the atoms farther apart"}}, {"energy_eV": 3000, "distance_Å": {"r²SCAN": 0.3165, "LDA": 0.316, "PBE0": 0.3165, "ωB97M-V": 0.3166, "Hartree–Fock": 0.3169, "MP2": 0.3167, "CCSD(T)": 0.3168, "ZBL": 0.3109, "Kr–C": 0.318, "Molière": 0.3206}, "formulas'_errors_in_%_of_r²SCAN's_distance": {"ZBL": -1.8, "Kr–C": 0.5, "Molière": 1.3}, "of_the_methods_but_Hartree–Fock": {"spread_in_%_of_r²SCAN's_distance": 0.2, "against_ZBL": "all stop the atoms farther apart"}}]}, "momentum_transfer_cross_section": {"about": "The classical scattering integral of 1 − cos θ over the impact area, at that energy in the centre-of-mass frame, by our own quadrature. A calculated curve counts only where it's positive, so the pair's attraction is left out. The nuclear stopping is the energy that the moving atom loses to one at rest, integrated over the impact area, and so is that area times half its loss in a head-on collision. It's for the elements' mean masses, and leaves out electronic stopping.", "values": [{"energy_eV": 100, "area_Å²": {"r²SCAN": 3.48, "LDA": 3.42, "PBE0": 3.49, "ZBL": 3.48, "Kr–C": 3.69, "Molière": 4.3}, "formulas'_errors_in_%_of_r²SCAN's_area": {"ZBL": 0.1, "Kr–C": 6.2, "Molière": 23.7}, "nuclear_stopping": {"Ca on Sc": {"energy_in_the_laboratory_eV": 189, "eV_Å²": {"r²SCAN": 328.0, "ZBL": 328.0}}, "Sc on Ca": {"energy_in_the_laboratory_eV": 212, "eV_Å²": {"r²SCAN": 368.0, "ZBL": 368.0}}}}, {"energy_eV": 300, "area_Å²": {"r²SCAN": 1.97, "LDA": 1.95, "PBE0": 1.97, "ZBL": 1.94, "Kr–C": 2.06, "Molière": 2.45}, "formulas'_errors_in_%_of_r²SCAN's_area": {"ZBL": -1.4, "Kr–C": 4.8, "Molière": 24.4}, "nuclear_stopping": {"Ca on Sc": {"energy_in_the_laboratory_eV": 567, "eV_Å²": {"r²SCAN": 557.0, "ZBL": 549.0}}, "Sc on Ca": {"energy_in_the_laboratory_eV": 637, "eV_Å²": {"r²SCAN": 625.0, "ZBL": 616.0}}}}, {"energy_eV": 1000, "area_Å²": {"r²SCAN": 0.963, "LDA": 0.957, "PBE0": 0.963, "ZBL": 0.925, "Kr–C": 0.983, "Molière": 1.13}, "formulas'_errors_in_%_of_r²SCAN's_area": {"ZBL": -3.9, "Kr–C": 2.1, "Molière": 17.7}, "nuclear_stopping": {"Ca on Sc": {"energy_in_the_laboratory_eV": 1891, "eV_Å²": {"r²SCAN": 908.0, "ZBL": 872.0}}, "Sc on Ca": {"energy_in_the_laboratory_eV": 2122, "eV_Å²": {"r²SCAN": 1020.0, "ZBL": 978.0}}}}, {"energy_eV": 3000, "area_Å²": {"r²SCAN": 0.436, "LDA": 0.434, "PBE0": 0.436, "ZBL": 0.422, "Kr–C": 0.445, "Molière": 0.475}, "formulas'_errors_in_%_of_r²SCAN's_area": {"ZBL": -3.3, "Kr–C": 2.1, "Molière": 9.0}, "nuclear_stopping": {"Ca on Sc": {"energy_in_the_laboratory_eV": 5674, "eV_Å²": {"r²SCAN": 1230.0, "ZBL": 1190.0}}, "Sc on Ca": {"energy_in_the_laboratory_eV": 6365, "eV_Å²": {"r²SCAN": 1380.0, "ZBL": 1340.0}}}}]}, "electronic_states": {"about": "In r²SCAN. The screening is the energy as a share of the bare nuclei's repulsion. The spin is the excess of electrons with one spin over those with the other, or 2S. Where S² is well over S(S + 1), the determinant mixes several spin states, and its spin needn't be the true ground state's. Other methods' spins are given where their lowest configuration's differs. A dipole is positive if the second atom's end is. The next configuration's energy is over the lowest's, and is given only where one that was run lies within 1 eV. It has to differ in its numbers of σ, π, δ or φ electrons, or of doubly filled orbitals.", "values": [{"distance_Å": 0.2, "screening": 0.269, "electrons": "18 σ, 19 π, 4 δ", "spin": 1, "S²": 0.79, "highest_filled_level_eV": -6.7, "dipole_D": -0.66, "next_configuration_eV": 0.8, "starts_tried": 6}, {"distance_Å": 0.25, "screening": 0.214, "electrons": "19 σ, 18 π, 4 δ", "spin": 3, "S²": 3.75, "highest_filled_level_eV": -4.91, "dipole_D": -0.5, "next_configuration_eV": 0.74, "starts_tried": 13}, {"distance_Å": 0.3, "screening": 0.169, "electrons": "19 σ, 18 π, 4 δ", "spin": 3, "S²": 3.75, "highest_filled_level_eV": -4.49, "dipole_D": -0.63, "spin_in_other_methods": {"LDA": 1, "ωB97M-V": 1, "CCSD(T)": 1}, "next_configuration_eV": 0.4, "starts_tried": 13}, {"distance_Å": 0.35, "screening": 0.135, "electrons": "19 σ, 18 π, 4 δ", "spin": 3, "S²": 3.75, "highest_filled_level_eV": -4.57, "dipole_D": -0.66, "starts_tried": 11}, {"distance_Å": 0.4, "screening": 0.109, "electrons": "18 σ, 19 π, 4 δ", "spin": 1, "S²": 0.76, "highest_filled_level_eV": -3.24, "dipole_D": 0.47, "spin_in_other_methods": {"Hartree–Fock": 3}, "starts_tried": 10}, {"distance_Å": 0.45, "screening": 0.0892, "electrons": "18 σ, 19 π, 4 δ", "spin": 1, "S²": 0.76, "highest_filled_level_eV": -5.08, "dipole_D": 1.55, "starts_tried": 5}, {"distance_Å": 0.5, "screening": 0.0739, "electrons": "18 σ, 19 π, 4 δ", "spin": 1, "S²": 0.76, "highest_filled_level_eV": -5.88, "dipole_D": 0.25, "starts_tried": 5}, {"distance_Å": 0.6, "screening": 0.0532, "electrons": "18 σ, 19 π, 4 δ", "spin": 1, "S²": 0.75, "highest_filled_level_eV": -6.7, "dipole_D": 0.04, "starts_tried": 9}, {"distance_Å": 0.7, "screening": 0.0379, "electrons": "18 σ, 19 π, 4 δ", "spin": 1, "S²": 0.75, "highest_filled_level_eV": -5.47, "dipole_D": 0.32, "next_configuration_eV": 0.68, "starts_tried": 16}, {"distance_Å": 0.8, "screening": 0.0262, "electrons": "20 σ, 18 π, 3 δ", "spin": 3, "S²": 3.75, "highest_filled_level_eV": -4.81, "dipole_D": 0.35, "next_configuration_eV": 0.52, "starts_tried": 17}, {"distance_Å": 0.9, "screening": 0.0186, "electrons": "20 σ, 18 π, 3 δ", "spin": 3, "S²": 3.75, "highest_filled_level_eV": -3.45, "dipole_D": 0.27, "next_configuration_eV": 0.11, "starts_tried": 25}, {"distance_Å": 1.0, "screening": 0.014, "electrons": "21 σ, 18 π, 2 δ", "spin": 5, "S²": 8.75, "highest_filled_level_eV": -4.3, "dipole_D": 0.13, "starts_tried": 21}, {"distance_Å": 1.1, "screening": 0.0105, "electrons": "22 σ, 18 π, 1 δ", "spin": 3, "S²": 3.76, "highest_filled_level_eV": -3.8, "dipole_D": 0.23, "next_configuration_eV": 0.54, "starts_tried": 22}, {"distance_Å": 1.2, "screening": 0.00778, "electrons": "22 σ, 18 π, 1 δ", "spin": 3, "S²": 3.76, "highest_filled_level_eV": -3.16, "dipole_D": 0.14, "next_configuration_eV": 0.83, "starts_tried": 21}, {"distance_Å": 1.3, "screening": 0.00575, "electrons": "22 σ, 18 π, 1 δ", "spin": 3, "S²": 3.76, "highest_filled_level_eV": -2.68, "dipole_D": -0.07, "next_configuration_eV": 0.81, "starts_tried": 21}, {"distance_Å": 1.4, "screening": 0.00419, "electrons": "22 σ, 18 π, 1 δ", "spin": 3, "S²": 3.76, "highest_filled_level_eV": -2.37, "dipole_D": -0.32, "next_configuration_eV": 0.72, "starts_tried": 20}, {"distance_Å": 1.5, "screening": 0.00302, "electrons": "22 σ, 18 π, 1 δ", "spin": 3, "S²": 3.76, "highest_filled_level_eV": -2.17, "dipole_D": -0.58, "next_configuration_eV": 0.65, "starts_tried": 18}, {"distance_Å": 1.6, "screening": 0.00215, "electrons": "22 σ, 18 π, 1 δ", "spin": 3, "S²": 3.76, "highest_filled_level_eV": -2.07, "dipole_D": -0.82, "next_configuration_eV": 0.46, "starts_tried": 19}, {"distance_Å": 1.8, "screening": 0.00109, "electrons": "22 σ, 18 π, 1 δ", "spin": 3, "S²": 3.78, "highest_filled_level_eV": -2.13, "dipole_D": -1.1, "spin_in_other_methods": {"ωB97M-V": 1, "Hartree–Fock": 1, "MP2": 1, "CCSD(T)": 1}, "next_configuration_eV": 0.14, "starts_tried": 19}, {"distance_Å": 2.0, "screening": 0.000557, "electrons": "23 σ, 18 π", "spin": 3, "S²": 3.78, "highest_filled_level_eV": -2.64, "dipole_D": -2.88, "spin_in_other_methods": {"ωB97M-V": 1, "Hartree–Fock": 1}, "next_configuration_eV": 0.08, "starts_tried": 18}, {"distance_Å": 2.2, "screening": 0.00025, "electrons": "23 σ, 18 π", "spin": 3, "S²": 3.84, "highest_filled_level_eV": -2.7, "dipole_D": -2.33, "spin_in_other_methods": {"Hartree–Fock": 1}, "next_configuration_eV": 0.18, "starts_tried": 20}, {"distance_Å": 2.4, "screening": 7.44e-05, "electrons": "23 σ, 18 π", "spin": 3, "S²": 3.87, "highest_filled_level_eV": -2.68, "dipole_D": -1.48, "spin_in_other_methods": {"Hartree–Fock": 1, "MP2": 1}, "next_configuration_eV": 0.19, "starts_tried": 19}, {"distance_Å": 2.6, "screening": -0.000133, "electrons": "23 σ, 18 π", "spin": 1, "S²": 1.92, "highest_filled_level_eV": -3.15, "dipole_D": 0.05, "spin_in_other_methods": {"LDA": 3, "ωB97M-V": 3, "MP2": 3, "CCSD(T)": 3}, "next_configuration_eV": 0.44, "starts_tried": 18}, {"distance_Å": 2.8, "screening": -0.000266, "electrons": "23 σ, 18 π", "spin": 1, "S²": 1.94, "highest_filled_level_eV": -3.22, "dipole_D": -0.25, "spin_in_other_methods": {"LDA": 3, "ωB97M-V": 3}, "next_configuration_eV": 0.4, "starts_tried": 19}]}, "convergence_with_the_basis": [{"distance_Å": 0.3, "r²SCAN_eV": {"double_zeta": 3442.9, "triple_zeta": 3411.8, "quadruple_zeta": 3410.2}, "triple_over_quadruple_in_%": 0.0}, {"distance_Å": 0.7, "r²SCAN_eV": {"double_zeta": 338.0, "triple_zeta": 327.5, "quadruple_zeta": 327.0}, "triple_over_quadruple_in_%": 0.1}, {"distance_Å": 1.3, "r²SCAN_eV": {"double_zeta": 28.06, "triple_zeta": 26.73, "quadruple_zeta": 26.59}, "triple_over_quadruple_in_%": 0.5}, {"distance_Å": 1.8, "r²SCAN_eV": {"double_zeta": 3.97, "triple_zeta": 3.665, "quadruple_zeta": 3.632}, "triple_over_quadruple_in_%": 0.9}], "against_VASP": {"about": "How close VASP's PAW files can come. These are other runs than those above: r²SCAN without spin and with Fermi smearing of 0.3 eV, for the pair and its atoms, so that both codes treat spin and occupations alike. The values are free energies. VASP had its PBE-made files, a cubic box of 11 Å and the stated cutoff. Its error is against PySCF with all electrons, and includes those of its frozen cores, its overlapping spheres, its cutoff and its box, and that of PySCF's basis. The box's reached 3.5% in tests with Cs, at 3 eV. VASP's error is given as a percentage only where the all-electron repulsion is over 3 eV. A null is a run that didn't converge or finish, as VASP's may not where its spheres overlap far.", "values": [{"distance_Å": 0.8, "all_electrons_eV": 198.2, "VASP_eV": {"Ca_pv and Sc at 400 eV": 47.51, "Ca_sv and Sc_sv at 400 eV": 274.7, "Ca_sv_GW and Sc_sv_GW at 900 eV": 227.6}, "error_in_%": {"Ca_pv and Sc at 400 eV": -76.0, "Ca_sv and Sc_sv at 400 eV": 38.5, "Ca_sv_GW and Sc_sv_GW at 900 eV": 14.8}}, {"distance_Å": 0.9, "all_electrons_eV": 125.4, "VASP_eV": {"Ca_pv and Sc at 400 eV": 27.43, "Ca_sv and Sc_sv at 400 eV": 178.5, "Ca_sv_GW and Sc_sv_GW at 900 eV": 147.5}, "error_in_%": {"Ca_pv and Sc at 400 eV": -78.1, "Ca_sv and Sc_sv at 400 eV": 42.3, "Ca_sv_GW and Sc_sv_GW at 900 eV": 17.6}}, {"distance_Å": 1.0, "all_electrons_eV": 85.86, "VASP_eV": {"Ca_pv and Sc at 400 eV": 16.0, "Ca_sv and Sc_sv at 400 eV": 120.8, "Ca_sv_GW and Sc_sv_GW at 900 eV": 97.29}, "error_in_%": {"Ca_pv and Sc at 400 eV": -81.4, "Ca_sv and Sc_sv at 400 eV": 40.7, "Ca_sv_GW and Sc_sv_GW at 900 eV": 13.3}}, {"distance_Å": 1.1, "all_electrons_eV": 57.98, "VASP_eV": {"Ca_pv and Sc at 400 eV": 10.22, "Ca_sv and Sc_sv at 400 eV": 81.38, "Ca_sv_GW and Sc_sv_GW at 900 eV": 63.84}, "error_in_%": {"Ca_pv and Sc at 400 eV": -82.4, "Ca_sv and Sc_sv at 400 eV": 40.4, "Ca_sv_GW and Sc_sv_GW at 900 eV": 10.1}}, {"distance_Å": 1.2, "all_electrons_eV": 39.52, "VASP_eV": {"Ca_pv and Sc at 400 eV": 7.75, "Ca_sv and Sc_sv at 400 eV": 53.84, "Ca_sv_GW and Sc_sv_GW at 900 eV": 42.05}, "error_in_%": {"Ca_pv and Sc at 400 eV": -80.4, "Ca_sv and Sc_sv at 400 eV": 36.2, "Ca_sv_GW and Sc_sv_GW at 900 eV": 6.4}}, {"distance_Å": 1.3, "all_electrons_eV": 27.03, "VASP_eV": {"Ca_pv and Sc at 400 eV": 6.874, "Ca_sv and Sc_sv at 400 eV": 34.8, "Ca_sv_GW and Sc_sv_GW at 900 eV": 27.91}, "error_in_%": {"Ca_pv and Sc at 400 eV": -74.6, "Ca_sv and Sc_sv at 400 eV": 28.7, "Ca_sv_GW and Sc_sv_GW at 900 eV": 3.2}}, {"distance_Å": 1.4, "all_electrons_eV": 18.42, "VASP_eV": {"Ca_pv and Sc at 400 eV": 6.394, "Ca_sv and Sc_sv at 400 eV": 22.21, "Ca_sv_GW and Sc_sv_GW at 900 eV": 18.6}, "error_in_%": {"Ca_pv and Sc at 400 eV": -65.3, "Ca_sv and Sc_sv at 400 eV": 20.6, "Ca_sv_GW and Sc_sv_GW at 900 eV": 1.0}}, {"distance_Å": 1.5, "all_electrons_eV": 12.47, "VASP_eV": {"Ca_pv and Sc at 400 eV": 5.678, "Ca_sv and Sc_sv at 400 eV": 14.21, "Ca_sv_GW and Sc_sv_GW at 900 eV": 12.43}, "error_in_%": {"Ca_pv and Sc at 400 eV": -54.5, "Ca_sv and Sc_sv at 400 eV": 14.0, "Ca_sv_GW and Sc_sv_GW at 900 eV": -0.3}}, {"distance_Å": 1.6, "all_electrons_eV": 8.385, "VASP_eV": {"Ca_pv and Sc at 400 eV": 4.718, "Ca_sv and Sc_sv at 400 eV": 9.235, "Ca_sv_GW and Sc_sv_GW at 900 eV": 8.31}, "error_in_%": {"Ca_pv and Sc at 400 eV": -43.7, "Ca_sv and Sc_sv at 400 eV": 10.1, "Ca_sv_GW and Sc_sv_GW at 900 eV": -0.9}}, {"distance_Å": 1.8, "all_electrons_eV": 3.73, "VASP_eV": {"Ca_pv and Sc at 400 eV": 2.796, "Ca_sv and Sc_sv at 400 eV": 4.08, "Ca_sv_GW and Sc_sv_GW at 900 eV": 3.691}, "error_in_%": {"Ca_pv and Sc at 400 eV": -25.0, "Ca_sv and Sc_sv at 400 eV": 9.4, "Ca_sv_GW and Sc_sv_GW at 900 eV": -1.0}}, {"distance_Å": 2.0, "all_electrons_eV": 1.678, "VASP_eV": {"Ca_pv and Sc at 400 eV": 1.484, "Ca_sv and Sc_sv at 400 eV": 1.866, "Ca_sv_GW and Sc_sv_GW at 900 eV": 1.662}}]}, "notes_on_the_results": {"doubts": ["CCSD(T) isn't given at 2.4 Å, where it probably missed its lowest state.", "At 0.6, 2, 2.2 Å a coupled-cluster amplitude is over 0.25, so one determinant describes the pair poorly, and MP2 and CCSD(T) are less sure there."]}, "run_times": ["a free atom's levels in PySCF, in r²SCAN and then Hartree–Fock, to choose its frozen core, 2 runs (1 atoms): 3 to 15 s each on 16 vCPUs (AMD EPYC).", "all-electron runs of a free atom in PySCF: a search of its configurations in r²SCAN, and then LDA, PBE0, ωB97M-V, Hartree–Fock, MP2 and CCSD(T), 2 runs (1 atoms): 25 to 42 s each on 16 vCPUs (AMD EPYC).", "all-electron runs of the pair at each distance in PySCF: a search of its configurations in r²SCAN, and then LDA, PBE0, ωB97M-V, Hartree–Fock, MP2 and CCSD(T) (2 atoms): 3,249 s on 16 vCPUs (AMD EPYC).", "a search of the pair's configurations, in all-electron Hartree–Fock in PySCF (2 atoms): 1,010 s on 16 vCPUs (AMD EPYC).", "all-electron runs of a free atom in PySCF, from each high-spin filling of its s and d orbitals: r²SCAN, LDA, PBE0, ωB97M-V, Hartree–Fock, MP2 and CCSD(T) (1 atoms): 57 s on 16 vCPUs (AMD EPYC).", "all-electron r²SCAN single points without spin in PySCF, of the pair and its atoms (2 atoms): 109 s on 16 vCPUs (AMD EPYC)."]}